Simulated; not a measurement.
{"formula": "Ti4Ta2WMo2", "space_group": "P-1", "property": "electric field gradients and quadrupole couplings", "method": {"name": "r²SCAN", "program": "dft", "known_error": "In our tests on 74 crystals, 83 quadrupole couplings of various elements lay typically 10% from the measured ones, and within 25% four times in five, though small ones can be far off."}, "notes": ["The gradients are for atoms at rest. Vzz is the tensor's principal value of largest size. A coupling is the size of eQVzz/h, for the isotope's tabulated quadrupole moment Q (Stone, IAEA, INDC(NDS)-0833, 2021). A site's number counts its element's sites in the structure's order.", "Spin–orbit coupling is left out, which can move the gradients at and beside Ta and W. In our tests it moved some heavy elements' by next to nothing, and Bi's in Bi₂Se₃ by over half.", "We haven't compared a gradient at W with measurement, so the known error doesn't cover it."], "caution": "Some of these results are doubtful; see the notes after them.", "structure": {"cell": {"a": 5.313, "b": 5.312, "c": 5.321, "alpha": 93.69, "beta": 93.84, "gamma": 93.47}, "sites": [["Ti", "2i", 0.2397, 0.5649, 0.9066], ["Ti", "2i", 0.435, 0.094, 0.7629], ["Ta", "2i", 0.0987, 0.7634, 0.4339], ["W", "1a", 0, 0, 0], ["Mo", "2i", 0.3293, 0.3321, 0.3326]], "relaxed_in": "r²SCAN", "starting_structure": "a calculated one from the Alexandria database"}, "values": {"sites": {"Ti1": {"Vzz_1e21_V_per_m2": -1.08, "asymmetry": 0.97, "isotope": "49Ti", "quadrupole_coupling_size_MHz": 6.43, "highest_NQR_line_MHz": 1.24}, "Ti2": {"Vzz_1e21_V_per_m2": -1.45, "asymmetry": 0.88, "Vzz_axis": "at 88° to its shortest bond (to Mo)", "isotope": "49Ti", "quadrupole_coupling_size_MHz": 8.66, "highest_NQR_line_MHz": 1.7}, "Ta": {"Vzz_1e21_V_per_m2": -4.17, "asymmetry": 0.69, "isotope": "181Ta", "quadrupole_coupling_size_MHz": 320, "highest_NQR_line_MHz": 65.0}, "W": {"Vzz_1e21_V_per_m2": -7.74, "asymmetry": 0.74}, "Mo": {"Vzz_1e21_V_per_m2": -4.6, "asymmetry": 0.19, "isotope": "95Mo", "quadrupole_coupling_size_MHz": 2.45, "highest_NQR_line_MHz": 0.728}}}, "ground_state": {"method": "r²SCAN", "program": "dft", "energy_above_hull_meV_per_atom": 43, "magnetic_order": "none"}, "notes_on_the_results": {"notes": ["At Ta, W and Mo, a coarser mesh of k-points may change the gradient by up to a quarter, or by 0.04 × 10²¹ V/m² where it is small.", "Where the asymmetry is near 1, Vzz's sign and axis say little."]}, "run_times": {"this_property": ["r²SCAN single point with electric field gradients, 2 runs (9 atoms): 37 s (1,296 k-points) and 81 s (2,880 k-points) on 16 vCPUs (AMD EPYC)."]}}